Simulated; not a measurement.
{"material": "amorphous Si₅₆Mg₃₂Al₁₂ oxide", "nominal_atomic_percent": {"Al": 4.58, "Mg": 12.21, "O": 61.83, "Si": 21.37}, "how_its_cells_were_made": "The learned potential PET-MAD-S 1.6 cooled 6 melts of about 98 atoms (starting temperature 3600 to 4300 K) at 79 to 95 K/ps, with its pressure corrected to DFT's, to 45% of their starting temperature, and then to 300 K in a few ps. VASP, in r²SCAN+rVV10 without spin, then relaxed each glass's atoms and volume at 0 K. Springs kept the hot anions from pairing. So fast a quench leaves more disorder than a real glass has, and the composition may really crystallise or unmix.", "cell": "Number 5 of 6. One cell's values scatter about the glass's.", "atoms_in_the_cell": {"Al": 4, "Mg": 12, "O": 60, "Si": 21}, "structure": {"method": "A learned potential's quench, last relaxed in r²SCAN+rVV10 by our DFT code.", "cubic_cell_side_angstrom": 10.599, "positions_angstrom": {"Al": [[1.43, 0.24, 10.14], [7.27, 7.16, 3.36], [5.71, 2.91, 4.7], [0.36, 7.63, 7.82]], "Mg": [[1.7, 5.69, 1.43], [3.85, 5.71, 5.21], [9.73, 6.53, 1.92], [5.23, 9.17, 8.83], [9.67, 1.91, 5.79], [3.27, 10.5, 1.83], [1.44, 5.18, 9.28], [0.85, 10.47, 6.84], [4.51, 4.21, 8.44], [10.45, 1.85, 8.66], [9.85, 4.48, 7.31], [4.33, 6.63, 0.34]], "O": [[5.92, 4.23, 1.79], [9.79, 4.6, 5.11], [7.68, 7.37, 1.66], [7.38, 3.36, 4.23], [2.25, 9.48, 0.35], [4.82, 1.43, 4.39], [0.57, 2.83, 3.92], [7.64, 0.21, 5.74], [0.43, 5.92, 7.81], [3.06, 10.28, 5.81], [5.43, 0.99, 1.23], [10.39, 5.54, 0.3], [5.08, 0.37, 9.31], [9.81, 3.64, 9.15], [9.93, 3.13, 1.15], [7.94, 4.71, 0.21], [8.25, 7.88, 9.81], [7.21, 1.51, 8.06], [6.85, 4.41, 8.09], [10.31, 0.83, 10.45], [0.25, 0.56, 5.06], [8.33, 5.76, 3.4], [4.67, 4.25, 4.09], [2.66, 4.09, 7.88], [10.53, 0.82, 2.42], [4.88, 5.55, 6.86], [6.45, 2.72, 10.18], [0.65, 5.4, 3.04], [5.56, 7.01, 3.75], [3.48, 7.74, 5.12], [1.44, 8.55, 6.71], [7.3, 9.77, 0.77], [5.27, 5.12, 10.06], [1.46, 0.7, 8.49], [7.41, 5.56, 5.77], [5.65, 8.0, 10.45], [2.26, 1.33, 0.73], [0.58, 8.4, 9.38], [2.44, 6.77, 10.33], [6.93, 0.14, 3.26], [7.92, 8.52, 4.25], [8.13, 1.44, 1.4], [5.73, 2.91, 6.45], [0.49, 2.9, 6.89], [1.96, 4.06, 0.18], [9.52, 0.55, 7.42], [5.56, 9.31, 5.02], [3.94, 8.48, 7.66], [3.54, 3.11, 2.04], [9.34, 8.06, 7.32], [0.72, 7.63, 1.47], [3.67, 5.73, 2.03], [2.4, 0.86, 3.58], [4.08, 9.07, 2.79], [7.28, 9.54, 8.05], [8.49, 3.16, 6.62], [6.85, 7.07, 7.79], [2.83, 2.23, 5.89], [1.88, 4.6, 5.36], [4.02, 2.64, 10.04]], "Si": [[1.99, 3.42, 6.6], [4.65, 8.33, 4.05], [7.08, 2.95, 7.33], [6.4, 4.23, 0.22], [6.46, 5.69, 7.08], [7.17, 8.21, 0.38], [7.93, 0.26, 7.35], [3.38, 1.03, 4.95], [8.04, 8.07, 8.22], [9.72, 1.53, 1.19], [7.04, 9.82, 4.58], [0.61, 4.42, 4.27], [9.5, 4.24, 0.02], [3.04, 8.73, 6.41], [6.92, 0.42, 1.69], [4.45, 4.4, 2.47], [5.28, 1.58, 10.26], [1.44, 8.05, 0.1], [0.8, 1.22, 3.71], [8.19, 4.7, 4.61], [2.85, 2.83, 0.59]]}}, "density": {"method": "The volume that VASP's r²SCAN+rVV10 gave after the learned potential's quench.", "known_error": "It was 4% from the measured density (root mean square) in 45 oxide glasses and dense films.", "g_per_cm3": 2.72}, "thermal_conductivity": {"method": "Calculated by the harmonic theory of Allen and Feldman, in r²SCAN+rVV10 without spin, by our plane-wave PAW DFT code. That relaxed the cell's atoms again at its volume, to 0.003 eV/Å, and found its force constants by perturbation theory, at 500 eV and Γ. They were interpolated to 4×4×4 wavevectors, with the long-ranged forces of the Born charges. A mode's diffusivity sums its couplings to the others by the heat flux, and we gave that sum's delta function a Gaussian's standard deviation of 1.5 meV, which is four spacings of the lower half of the modes. The modes have Bose–Einstein statistics, and the structure is frozen at every temperature. Anharmonicity, the long free paths of sound waves, any electrons' heat and a film's interfaces are left out.", "known_error": "It usually reads low, and it failed its check on films. For about 55 bulk oxide glasses at room temperature, it gave a median 0.8 of the measured value, and 0.65 to 1.1 for eight in ten. About a quarter of those were measured as diffusivities, which we multiplied by our own heat capacities. For 19 oxide and nitride films the median was 0.8 too, but that range was 0.5 to 1.6, and it predicted the changes between one laboratory's films no better than assuming none. In–Zn and In–Ga–Zn oxides read 0.45 to 0.75, and no oxide of Hf or Zr could be checked. Other temperatures are nearly unchecked, and the cold values can be much lower still, as Si₃N₄'s was at 100 K.", "at_300_k_w_per_m_k": 1.02, "along_x_y_and_z_at_300_k_w_per_m_k": [1.01, 1.06, 0.983], "by_temperature_w_per_m_k": {"100 K": 0.471, "150 K": 0.684, "200 K": 0.834, "250 K": 0.941, "300 K": 1.02, "400 K": 1.12, "500 K": 1.18, "600 K": 1.22}}, "dielectric_response": {"method": "Perturbation theory in r²SCAN+rVV10 by our DFT code, on a shifted 2×2×2 mesh, with the ions' part from the harmonic modes at Γ. One soft mode can dominate that part in a cell.", "known_error": "These weren't themselves checked against measurements. In 356 oxide cells both constants were a median 2% above those of a method in VASP, whose static constant erred by about 25% against measured oxides. That one was 1.6 to 1.8 times too high for five of nine films with much La or Zr, and only 0.4 to 0.6 of the four highest measured constants, those of Nb₂O₅, SrTa₂O₆, LaLuO₃ and a bismuth borate.", "electronic_dielectric_constant": 2.5, "static_dielectric_constant": 7.26, "mean_born_charges_e": {"Al": 2.65, "Mg": 2.07, "O": -1.69, "Si": 3.13}}, "run_times": ["r²SCAN+rVV10 relaxation, perturbation theory with a field and Allen–Feldman sums in our DFT code (97 atoms): 373 s on 16 vCPUs (AMD EPYC)."]}